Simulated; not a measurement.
{"formula": "Pt6CuZn5", "space_group": "Immm", "property": "optical response and colour of a metal", "method": {"name": "r²SCAN", "program": "dft", "known_error": "In our tests on 21 metals, its reflectance near 633 nm missed the measured one by 4 percentage points in the median, but by 19 to 28 in copper, TiN and AuAl₂, and in an earlier test by 38 in VN."}, "notes": ["The spectrum is that of independent particles, without local fields or spin–orbit coupling. The free electrons' damping isn't calculated, but taken as 0.1 eV. The transitions between bands are smeared by 0.1 eV, and their lifetimes, which would smooth peaks and dips, are left out.", "A reflectance is a flat surface's at normal incidence, and the colour is that of its mirror reflection in daylight. They and ε are means over polarisations. The film is free-standing and has that mean ε, and the sunlight is AM1.5G. The sphere is far smaller than the wavelength, and a value for a range is a mean over photon energy.", "The lowest plasmon is taken as the first energy at which ε₁ rises through zero with an ε₂ under 2, or under 5 if that zero is sharp."], "structure": {"cell": {"a": 4.03, "b": 6.901, "c": 12.093}, "sites": [["Pt", "4g", 0, 0.2525, 0], ["Pt", "8l", 0, 0.2489, 0.3333], ["Cu", "2b", 0, 0.5, 0.5], ["Zn", "2c", 0.5, 0.5, 0], ["Zn", "4i", 0, 0, 0.1627], ["Zn", "4j", 0.5, 0, 0.3323]], "relaxed_in": "r²SCAN", "starting_structure": "a calculated one from the Alexandria database"}, "values": {"unscreened_plasma_energy_of_free_electrons_eV": 6.63, "least_unscreened_plasma_energy_over_polarisations_eV": 5.94, "polarisation_of_plasmon_and_onset": "along b", "lowest_plasmon_eV": null, "interband_onset_eV": null, "reflectance_percent": {"450 nm": 53, "550 nm": 57, "633 nm": 60, "650 nm": 60}, "permittivity_at_633_nm": {"ε1": -5.3, "ε2": 16}, "interband_ε2": {"0.5 eV": 38, "0.75 eV": 17, "1 eV": 15, "1.25 eV": 15, "1.5 eV": 15, "2 eV": 16, "3 eV": 11, "5 eV": 6.2}, "plasmonic_quality_−ε1/ε2_at_633_nm": 0.33, "colour_CIELAB": {"L*": 80, "a*": 0, "b*": 4, "C*": 4}, "sunlight_absorbed_by_an_opaque_piece_percent": 34, "daylight_through_a_10_nm_film_percent": 28, "width_of_hyperbolic_range_eV": 0.0, "absorption_of_a_small_sphere_in_water_um2_per_um3": {"400 to 700 nm": 19, "700 to 1350 nm": 5.7}, "mean_interband_ε2_from_800_to_2500_nm": 18}, "ground_state": {"method": "r²SCAN", "program": "dft", "energy_above_hull_meV_per_atom": 0, "magnetic_order": "none"}, "notes_on_the_results": {"notes": ["The free electrons' plasma energy is 6.63 eV (5.9 along a, 7.7 along b and 6.1 along c). The plasmon is given for light polarised along b, where the crystal conducts best. That polarisation's ε₁ first rises through zero at 4.74 eV, but with an ε₂ of 4.9 that is too damped to count as a plasmon. With such a loss a zero counts only if its width is under a fifth of its energy, and this one's width is 2.81 eV. That polarisation has no plasmon up to 24 eV.", "For light polarised along b, the ε₂ of the transitions between bands is already over 1 at 0.3 eV, the lowest energy that is looked at, so no onset is given.", "At 633 nm, by axis, ε is −1.7 + 18i along a, −13 + 12i along b and −1.3 + 18i along c. Depending on the polarisation, it reflects 54% along a, 72% along b and 54% along c, a contrast of 18 points.", "The absorption of a small sphere of it in water has no strong, clear peak between 0.5 and 5 eV, but rises to 60 μm² per μm³ by 5 eV. The sphere's plasmon needs ε₁ near −3.5 and a small ε₂.", "From 6.53 eV to 6.91 eV, ε₁ is negative for one polarisation and positive for another, and that is the widest of several such stretches. But to count as hyperbolic it has to be larger in size than ε₂ in both, and no such range is 0.05 eV wide. Within that stretch it comes nearest at 6.83 eV, where ε is −0.04 + 5.6i along a, 0.10 + 5.1i along b and −0.12 + 5.5i along c."]}, "run_times": {"this_property": ["r²SCAN single point with independent-particle optics (12 atoms, 432 k-points, 179 bands, k·p interpolation between the k-points): 4.9 min on 4 vCPUs (AMD EPYC)."]}}